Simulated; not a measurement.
{"material": "amorphous Sb₄₈Ge₁₂Te₄₀", "family": "selector and phase-change alloys", "design": {"base": "Sb", "second": "Ge", "second_percent": 12, "third": "Te", "third_percent": 40, "fourth": null, "fourth_percent": 0}, "nominal_atomic_percent": {"Ge": 12.0, "Sb": 48.0, "Te": 40.0}, "method": "One cell of this glass, which learned potentials quenched from the melt and DFT then relaxed. One cell's values scatter about the glass's. The melts were cooled under a load, which was chosen to bring six trial glasses near their measured densities. So fast a quench leaves more disorder than a real glass has, and the composition may really crystallise or unmix. VASP then calculated the cells in r²SCAN+rVV10 at one k-point, without spin. A learned potential proposes how the ions follow a strain or a field, and directions in which it slides are pinned. That can leave one cell's modulus a fifth too high. The moduli are Voigt's averages, an upper bound. Neighbours are counted within 0.4 Å of the sum of their covalent radii but not across four-membered rings, and their means are over the atoms. The mean bond length averages each kind of bond's median. The formation energy is from the elements' crystals and molecules, with no correction. The electrons' responses are plain r²SCAN's. The spectrum is of independent electrons on a finer mesh, with the empty bands raised by HSE06's shift. Tauc's line is fitted where α is 100,000 to 400,000 per cm. The index is at 1550 nm, from that spectrum alone. The index leaves out the defects' absorption, below the Tauc gap or under 0.25 eV in r²SCAN. A nearly gapless cell's index can be a fifth from the others'.", "check_against_measurements": {"summary": "Against measurements on chalcogenide films and glasses, this method's mean error, and its root-mean-square error in a change, were: density 3% low and 4% (32 cases, and 1 with no value); Young's modulus 14% low and 20% (32 cases); index 7% high and 11% (18 cases); dielectric constant κ 4% high and 24% (8 cases, and 2 with no value); Tauc gap 22% low and 29% (27 cases). Over amorphous materials of all sorts, they were 1% high and 2% for 50 bond lengths, and 1% high and 13% for 53 coordination numbers. Between like materials the Tauc gap did no better than predicting no change. There were too few cases to judge dielectric constant κ. No formation energy or thermal conductivity was compared.", "properties": {"density": {"bar": "met", "least_change_taken_as_resolved": "10%"}, "Young's modulus": {"bar": "missed, with an error in a change of 20%, against a bar of 13% and 44% for predicting no change", "least_change_taken_as_resolved": "22%"}, "refractive index": {"bar": "missed, with an error in a change of 11%, against a bar of 3.5% and 22% for predicting no change", "least_change_taken_as_resolved": "13%"}, "mean bond length": {"bar": "missed, with an error in a change of 2.7% among films, against a bar of 2% and 22% for predicting no change", "least_change_taken_as_resolved": "4%"}, "mean coordination number": {"bar": "missed, with an error in a change of 13% (15% among films), against a bar of 10% and 69% for predicting no change", "least_change_taken_as_resolved": "17%"}}, "failed": {"Tauc gap, between like materials": "an error in a change of 29%, against a bar of 9% and 24% for predicting no change"}}, "atoms_in_the_cell": {"Ge": 12, "Sb": 48, "Te": 40}, "density_g_per_cm3": 5.946, "youngs_modulus_gpa": 24.958, "mean_coordination": 2.86, "mean_bond_length_angstrom": 2.838, "formation_energy_ev_per_atom": 0.058, "bulk_modulus_gpa": 20.522, "shear_modulus_gpa": 9.619, "failures": [], "structure_from_the_learned_potential": {"cubic_cell_side_angstrom": 14.675, "positions_angstrom": {"Ge": [[13.128, 10.814, 4.899], [12.663, 7.381, 3.852], [11.587, 12.668, 4.096], [6.066, 1.699, 12.235], [6.287, 2.042, 2.093], [9.075, 12.44, 13.921], [5.655, 7.339, 8.995], [2.071, 8.096, 8.715], [10.324, 3.576, 11.764], [9.381, 6.348, 3.725], [4.596, 8.701, 10.866], [14.163, 14.158, 10.899]], "Sb": [[7.281, 11.295, 0.84], [2.593, 0.872, 3.969], [5.359, 13.151, 10.356], [13.216, 1.567, 6.834], [8.499, 3.215, 5.324], [5.439, 5.571, 4.355], [4.477, 8.527, 0.698], [7.38, 8.42, 1.385], [4.015, 8.259, 6.933], [14.626, 7.984, 11.39], [7.118, 5.35, 6.715], [1.401, 6.53, 0.922], [4.437, 11.472, 8.175], [3.646, 13.493, 6.097], [12.329, 2.484, 9.474], [2.199, 12.367, 1.179], [8.981, 10.892, 11.617], [1.61, 5.283, 12.951], [4.629, 4.691, 10.173], [2.994, 5.531, 6.514], [8.535, 7.855, 5.77], [2.003, 5.474, 9.279], [12.812, 13.773, 1.885], [3.609, 1.999, 11.198], [13.225, 5.222, 8.746], [13.644, 8.836, 13.925], [7.744, 6.153, 13.367], [6.075, 10.733, 11.729], [6.381, 14.381, 5.917], [13.908, 3.679, 13.553], [7.047, 11.716, 6.926], [12.362, 11.1, 12.676], [5.064, 3.284, 7.708], [1.893, 8.848, 4.196], [10.109, 7.459, 10.191], [2.952, 0.709, 8.195], [4.756, 11.171, 14.221], [6.793, 1.078, 8.459], [1.378, 13.099, 9.326], [0.778, 3.018, 2.765], [11.1, 2.865, 1.756], [0.796, 10.61, 6.252], [14.356, 8.212, 7.496], [11.358, 12.54, 8.012], [2.192, 9.861, 10.675], [7.138, 12.853, 3.256], [3.212, 3.039, 14.028], [8.83, 0.45, 14.283]], "Te": [[12.441, 5.73, 11.431], [2.94, 13.569, 11.825], [0.071, 2.088, 10.978], [3.201, 4.69, 2.051], [8.535, 1.326, 11.384], [11.58, 8.954, 5.952], [1.247, 2.493, 6.832], [5.113, 2.627, 4.532], [14.409, 12.993, 13.204], [0.725, 1.556, 0.298], [9.293, 2.3, 7.9], [10.196, 4.816, 14.174], [1.537, 9.934, 14.249], [8.332, 5.248, 10.703], [6.204, 3.629, 14.001], [9.421, 11.177, 3.803], [11.562, 14.043, 10.418], [4.293, 0.108, 1.827], [3.76, 10.877, 3.031], [14.06, 9.519, 2.746], [8.673, 0.522, 2.685], [5.967, 14.232, 13.717], [10.687, 7.759, 2.027], [13.531, 5.15, 1.461], [12.941, 1.48, 3.489], [10.565, 14.33, 5.908], [10.632, 5.963, 7.794], [0.488, 6.104, 5.28], [4.718, 7.024, 12.874], [11.691, 1.019, 14.241], [9.578, 8.59, 13.223], [0.667, 13.196, 3.473], [8.47, 12.892, 9.051], [6.382, 8.731, 4.089], [11.004, 4.474, 4.627], [7.522, 5.034, 2.382], [13.033, 9.713, 9.74], [7.861, 8.928, 8.982], [14.094, 13.572, 7.062], [11.124, 11.461, 0.556]]}}, "structure_relaxed_by_dft": {"cubic_cell_side_angstrom": 14.889, "positions_angstrom": {"Ge": [[13.391, 11.017, 5.208], [12.907, 7.683, 4.02], [11.832, 12.838, 4.384], [6.178, 1.892, 12.575], [6.242, 1.451, 1.557], [9.303, 12.565, 13.891], [5.734, 7.54, 9.002], [2.103, 8.212, 8.816], [10.414, 3.686, 11.85], [9.615, 6.447, 3.736], [4.642, 8.95, 10.888], [14.419, 14.198, 11.2]], "Sb": [[7.516, 11.513, 0.766], [2.618, 1.244, 4.144], [5.536, 13.463, 10.592], [13.337, 1.514, 7.005], [8.605, 3.221, 5.353], [5.52, 5.713, 4.184], [4.878, 8.514, 0.51], [7.806, 8.635, 1.28], [3.989, 8.498, 6.937], [0.051, 8.113, 11.484], [7.185, 5.462, 6.577], [0.975, 6.535, 0.688], [4.558, 11.816, 8.373], [3.663, 13.856, 6.355], [12.553, 2.361, 9.708], [2.191, 12.517, 1.778], [8.974, 10.877, 11.577], [1.609, 5.21, 13.058], [4.849, 4.793, 10.061], [3.028, 5.758, 6.434], [8.612, 7.935, 5.73], [2.167, 5.529, 9.247], [13.187, 13.965, 2.235], [3.8, 2.265, 11.392], [13.4, 5.145, 9.076], [13.932, 8.846, 14.054], [7.8, 6.39, 13.403], [6.086, 10.97, 11.963], [6.425, 14.573, 5.935], [14.131, 3.535, 13.693], [7.186, 11.987, 7.107], [12.791, 11.289, 13.004], [5.083, 3.298, 7.605], [1.883, 9.043, 4.377], [10.325, 7.461, 10.31], [2.988, 0.969, 8.355], [4.868, 11.279, 14.567], [6.829, 1.14, 8.431], [1.599, 13.404, 9.651], [0.679, 3.176, 2.752], [11.271, 2.79, 1.591], [0.847, 10.66, 6.552], [14.502, 8.285, 7.665], [11.539, 12.692, 8.218], [2.158, 10.063, 10.759], [7.474, 12.825, 3.337], [3.234, 3.096, 14.254], [9.071, 0.403, 14.266]], "Te": [[12.584, 5.764, 11.718], [3.119, 13.945, 12.061], [0.089, 1.932, 11.111], [2.923, 5.038, 2.073], [8.547, 1.445, 11.514], [11.771, 9.123, 6.119], [1.145, 2.585, 6.921], [5.187, 2.772, 4.104], [14.837, 13.136, 13.567], [0.713, 1.555, 0.412], [9.306, 2.48, 8.001], [9.955, 4.687, 14.301], [1.725, 9.277, 0.078], [8.412, 5.358, 10.777], [6.144, 3.834, 14.368], [9.769, 11.223, 4.005], [11.813, 14.002, 10.78], [3.828, 0.027, 1.815], [3.85, 11.038, 3.449], [14.25, 9.876, 2.925], [8.715, 0.316, 2.5], [6.084, 14.622, 14.061], [11.008, 7.857, 2.101], [13.195, 4.934, 1.242], [12.908, 1.523, 3.608], [10.706, 14.51, 6.132], [10.913, 5.935, 7.916], [0.409, 6.298, 5.399], [4.718, 7.198, 12.852], [11.909, 1.14, 14.208], [9.706, 8.681, 13.304], [0.62, 13.53, 3.923], [8.654, 13.178, 9.205], [6.614, 8.985, 3.943], [11.088, 4.452, 4.66], [7.745, 5.253, 2.34], [13.177, 9.786, 9.967], [8.042, 9.027, 9.072], [14.266, 13.794, 7.423], [11.288, 11.652, 0.501]]}}, "run_times": ["melt and quench on a learned NEP in LAMMPS, and an anneal on PET-MAD-S 1.6, 6 runs (100 atoms): 677 to 1,207 s each on 4 vCPUs (AMD EPYC, Intel Xeon).", "r²SCAN+rVV10 relaxation in VASP, 5 runs (100 atoms): 990 to 1,362 s each on 16 vCPUs (AMD EPYC, Intel Xeon).", "a step, with no result, 3 runs: 67 to 132 s each on 16 vCPUs (AMD EPYC, Intel Xeon).", "r²SCAN+rVV10 elastic constants in VASP, 5 runs (100 atoms): 898 to 1,556 s each on 16 vCPUs (AMD EPYC, Intel Xeon).", "HSE06 levels in VASP, 3 runs (100 atoms): 210 to 252 s each on 16 vCPUs (AMD EPYC, Intel Xeon).", "r²SCAN optical spectrum in VASP, 3 runs (100 atoms): 427 to 770 s each on 16 vCPUs (AMD EPYC)."]}